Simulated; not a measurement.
{"material": "amorphous SiO₂/largely crystalline HfO₂ with an oxide layer of 75% La and 25% B", "family": "dipole layers between amorphous silica and largely crystalline hafnia", "design": {"dopant": "B", "codopant": "La", "share": 75}, "added_cations_1e14_per_cm2": {"B": 1.81, "La": 5.44}, "method": "Learned potentials made this structure. NEP89 quenched the two films, and PET-MAD relaxed them, and then, with every mass set to 25 u, melted the middle of the stack at 5000 K, held it at 3200 K for 4.5 ps, cooled it to 1400 K in 9 ps and then to 100 K, and relaxed it. r²SCAN at 500 eV (PAW, Γ point, dipole correction) then relaxed it for up to 12 steps, towards 0.12 eV/Å. Atoms tagged 0 stayed where the potentials put them, and those tagged 2 moved as one body. The undoped stacks' and crystalline oxides' values were calculated beforehand in the DFT code, with the same PAW files. A threshold shift is the vacuum step of a blank, which is the same stack with a layer of HfO₂, less this stack's.", "check_against_measurements": "This method missed its check: for six elements, differences between mean shifts were 0.32 V off, where 0.25 was allowed and predicting no change gives 0.44. That supports a large change's direction, and not its size. The other quantities are unchecked.", "limits": "There is no silicon channel, gate metal or fixed charge, and the layer was put at the interface by hand. The potentials have no explicit long-range electrostatics. PET-MAD's energies favour large dipoles more than r²SCAN's do, so it probably exaggerates differences between layers. The slab's free faces can set its gap. The melt's height is fixed by an assumed volume for each oxide, which the added thickness mostly repeats.", "note": "This is one small glass. Its step scatters from glass to glass by 0.6 to 1.2 V, depending on the layer, so only the mean of many is a prediction. A state's shares are as the DFT code divides it among the atoms, and another division would give other shares.", "zero_of_the_shifts": "The blank only adds HfO₂ to HfO₂, which should shift nothing, yet its vacuum step lies 0.26 ± 0.05 V from that of the stack with no layer, for an unknown cause. So the zero of these shifts is unsure by about that much, and those from the blank were mostly more negative than the measured ones.", "threshold_shift_of_all_cells_V": {"mean": -0.609, "standard_error": 0.068, "cells": 127, "mean_from_the_stack_with_no_layer": -0.345}, "r2SCAN": {"vacuum_step_hafnia_less_silica_eV": -0.89, "slab_gap_eV": 4.363, "highest_filled_state_shares": {"Si": 0.01, "O": 0.93, "Hf": 0.05, "La": 0.01, "B": 0.0}, "lowest_empty_state_shares": {"Si": 0.0, "O": 0.4, "Hf": 0.59, "La": 0.01, "B": 0.0}, "threshold_shift_V": 0.269, "largest_force_left_eV_per_angstrom": 0.107, "dopants": {"B": {"effective_coordination_number": 2.93, "oxygen_bond_angstrom": 1.37, "share_of_its_oxygens_on_Si": 0.17, "share_of_its_oxygens_on_Hf": 0.33}, "La": {"effective_coordination_number": 5.55, "oxygen_bond_angstrom": 2.447, "share_of_its_oxygens_on_Si": 0.65, "share_of_its_oxygens_on_Hf": 0.31}}, "Si_O_Si_bridges": 39, "oxygens_on_one_Si": 18, "O_O_bonds": 0}, "structure_from_the_learned_potentials": {"cell_angstrom": [10.5, 10.5, 30.0], "elements": "Si O O Si Si O O O O Si O O O Si O Si O Si O O O O Si O Si Si Si Si O O Si O O O Si Si Si Si O O O O Si O O O Si O O O O O O O O Si O O O O O O O O O Si O Si O Si O Si O O O Hf O O Hf O Hf Hf Hf O O Hf Hf O Hf O O O Hf O Hf O O O O O Hf Hf O O Hf O Hf O O O O O O Hf Hf O O Hf O O O O O Hf O Hf O O O Hf O Hf O O O Hf Hf O O Hf O O O O O La B O La O O O O La O O O O O B O La La La", "tags": "01111010111010101101110001110011001101001000010100111111110111100010000121221121212121122221121111212221221111211112212212112222221221121211212111111111111111111111", "positions_angstrom": [[6.169, 8.598, 8.815], [1.287, 10.058, 11.774], [9.574, 3.035, 10.177], [10.254, 9.877, 11.196], [9.382, 1.192, 15.941], [3.147, 6.063, 7.056], [2.856, 5.948, 11.586], [7.966, 6.501, 6.312], [5.343, 8.174, 10.136], [9.31, 6.47, 12.107], [4.808, 2.904, 18.643], [3.481, 0.656, 8.475], [5.911, 4.444, 16.698], [1.668, 5.991, 7.746], [6.051, 9.155, 12.465], [1.436, 3.488, 6.446], [8.386, 7.457, 16.379], [1.331, 1.493, 17.476], [7.749, 8.847, 9.006], [10.496, 3.504, 18.939], [5.06, 1.402, 10.485], [0.396, 6.824, 11.663], [9.06, 3.06, 6.792], [9.16, 4.525, 7.437], [2.323, 1.757, 8.663], [10.286, 3.858, 11.397], [4.009, 1.455, 13.76], [1.506, 6.082, 10.722], [2.502, 4.258, 5.433], [5.231, 5.897, 5.656], [8.898, 7.929, 9.673], [9.104, 4.88, 11.837], [0.892, 1.212, 9.185], [1.892, 6.64, 9.225], [4.99, 8.155, 11.709], [7.328, 7.45, 17.535], [6.396, 6.218, 6.799], [2.332, 9.406, 12.888], [6.425, 4.864, 7.737], [9.197, 1.808, 7.826], [8.991, 6.792, 13.624], [5.918, 7.503, 7.655], [6.14, 3.351, 7.16], [2.119, 2.193, 7.111], [5.834, 2.175, 8.229], [2.946, 2.775, 9.783], [3.899, 4.96, 6.083], [3.459, 8.602, 11.983], [10.445, 3.09, 5.852], [4.702, 3.563, 6.411], [1.614, 8.631, 14.094], [3.458, 2.241, 12.41], [0.95, 4.594, 10.546], [8.039, 2.06, 15.723], [5.263, 6.598, 12.219], [4.066, 2.638, 10.957], [4.742, 4.108, 11.169], [9.39, 0.626, 10.477], [7.493, 2.953, 6.277], [4.03, 4.812, 13.661], [8.358, 7.252, 11.037], [10.229, 8.802, 9.965], [7.414, 8.662, 18.716], [9.209, 6.753, 8.643], [0.376, 6.528, 6.825], [5.028, 0.92, 8.894], [9.294, 9.535, 12.431], [9.854, 1.72, 9.308], [5.696, 10.062, 8.394], [9.309, 6.097, 7.195], [1.32, 4.409, 7.806], [4.227, 5.325, 12.148], [7.321, 10.192, 22.749], [3.809, 0.538, 19.195], [2.068, 2.456, 24.514], [5.572, 3.828, 23.039], [9.227, 10.45, 16.994], [5.317, 10.298, 17.132], [3.823, 6.411, 24.142], [8.935, 8.833, 20.817], [2.071, 3.826, 23.041], [2.07, 10.012, 19.35], [9.071, 9.078, 23.042], [5.573, 3.597, 20.911], [5.574, 5.266, 24.565], [7.241, 2.198, 20.443], [0.319, 7.387, 20.405], [7.32, 7.666, 22.558], [0.323, 6.413, 24.142], [0.318, 7.665, 22.557], [9.071, 7.708, 24.515], [5.62, 8.761, 20.82], [1.742, 4.633, 18.878], [5.573, 0.016, 24.565], [0.338, 2.188, 20.482], [3.596, 6.453, 15.949], [1.986, 0.999, 20.76], [9.108, 1.065, 20.533], [2.068, 7.706, 24.517], [9.704, 0.559, 14.49], [2.07, 9.077, 23.043], [7.323, 6.413, 24.141], [3.816, 7.665, 22.558], [2.236, 2.648, 18.123], [0.321, 1.164, 24.139], [0.321, 10.191, 22.751], [9.089, 10.161, 19.044], [3.633, 5.474, 18.208], [2.133, 6.239, 20.318], [9.011, 6.284, 20.8], [0.317, 2.414, 22.555], [2.082, 0.069, 17.184], [0.298, 2.041, 16.327], [9.032, 4.816, 19.388], [7.315, 7.434, 20.493], [9.071, 0.016, 24.565], [3.815, 2.414, 22.556], [5.651, 4.693, 18.689], [0.323, 4.942, 22.752], [2.072, 0.015, 24.566], [0.406, 0.9, 18.774], [5.569, 2.458, 24.51], [9.041, 3.566, 20.987], [3.802, 7.346, 20.418], [2.074, 5.265, 24.567], [3.822, 1.164, 24.14], [9.068, 2.458, 24.511], [3.822, 4.941, 22.752], [5.569, 7.707, 24.513], [9.072, 3.828, 23.039], [7.434, 3.6, 18.933], [7.322, 1.164, 24.138], [3.821, 10.19, 22.752], [0.156, 5.987, 18.86], [5.605, 1.017, 20.754], [5.571, 9.078, 23.041], [3.893, 2.189, 20.371], [7.317, 2.417, 22.555], [5.515, 6.275, 20.164], [5.568, 10.114, 19.162], [9.072, 5.266, 24.565], [0.293, 8.839, 19.015], [7.322, 4.943, 22.749], [3.633, 8.557, 18.825], [5.284, 8.309, 14.536], [9.706, 8.644, 14.771], [3.084, 5.658, 16.899], [1.901, 4.968, 16.725], [3.736, 8.908, 16.23], [2.074, 8.712, 20.942], [7.581, 6.183, 18.627], [3.279, 0.002, 13.699], [2.114, 3.582, 20.716], [1.92, 3.831, 14.444], [5.807, 7.294, 17.093], [3.397, 2.254, 15.047], [5.602, 1.417, 13.96], [0.41, 3.214, 12.738], [7.256, 0.762, 18.872], [6.226, 9.022, 13.866], [7.324, 9.586, 14.406], [7.885, 0.85, 13.09], [5.836, 2.008, 16.495], [5.812, 6.038, 15.061]]}, "structure_after_r2SCAN": {"cell_angstrom": [10.5, 10.5, 30.0], "elements": "Si O O Si Si O O O O Si O O O Si O Si O Si O O O O Si O Si Si Si Si O O Si O O O Si Si Si Si O O O O Si O O O Si O O O O O O O O Si O O O O O O O O O Si O Si O Si O Si O O O Hf O O Hf O Hf Hf Hf O O Hf Hf O Hf O O O Hf O Hf O O O O O Hf Hf O O Hf O Hf O O O O O O Hf Hf O O Hf O O O O O Hf O Hf O O O Hf O Hf O O O Hf Hf O O Hf O O O O O La B O La O O O O La O O O O O B O La La La", "tags": "01111010111010101101110001110011001101001000010100111111110111100010000121221121212121122221121111212221221111211112212212112222221221121211212111111111111111111111", "positions_angstrom": [[6.169, 8.598, 8.815], [1.279, 10.102, 11.68], [9.505, 3.013, 10.184], [10.255, 9.863, 11.132], [9.33, 1.351, 15.61], [3.147, 6.063, 7.056], [2.8, 5.852, 11.591], [7.966, 6.501, 6.312], [5.274, 8.147, 10.064], [9.281, 6.482, 12.074], [4.659, 3.025, 18.352], [3.481, 0.656, 8.475], [5.771, 4.581, 16.471], [1.668, 5.991, 7.746], [6.032, 9.223, 12.286], [1.436, 3.488, 6.446], [8.186, 7.543, 16.137], [1.211, 1.644, 17.201], [7.749, 8.847, 9.006], [10.327, 3.681, 18.628], [5.047, 1.422, 10.473], [0.372, 6.822, 11.639], [9.06, 3.06, 6.792], [9.16, 4.525, 7.437], [2.323, 1.757, 8.663], [10.237, 3.879, 11.359], [3.993, 1.508, 13.615], [1.474, 6.065, 10.701], [2.502, 4.258, 5.433], [5.231, 5.897, 5.656], [8.899, 7.932, 9.658], [9.057, 4.894, 11.808], [0.892, 1.212, 9.185], [1.892, 6.64, 9.225], [4.943, 8.18, 11.634], [7.131, 7.614, 17.29], [6.396, 6.218, 6.799], [2.313, 9.442, 12.786], [6.425, 4.864, 7.737], [9.197, 1.808, 7.826], [8.934, 6.827, 13.573], [5.918, 7.503, 7.655], [6.14, 3.351, 7.16], [2.119, 2.193, 7.111], [5.834, 2.175, 8.229], [2.952, 2.83, 9.712], [3.899, 4.96, 6.083], [3.402, 8.585, 11.89], [10.445, 3.09, 5.852], [4.702, 3.563, 6.411], [1.6, 8.71, 14.017], [3.375, 2.314, 12.308], [0.861, 4.611, 10.456], [8.014, 2.231, 15.349], [5.235, 6.624, 12.13], [4.061, 2.683, 10.888], [4.78, 4.133, 11.07], [9.368, 0.607, 10.434], [7.493, 2.953, 6.277], [4.132, 4.779, 13.576], [8.331, 7.249, 11.0], [10.244, 8.793, 9.901], [7.252, 8.839, 18.427], [9.209, 6.753, 8.643], [0.376, 6.528, 6.825], [5.028, 0.92, 8.894], [9.274, 9.478, 12.325], [9.854, 1.72, 9.308], [5.696, 10.062, 8.394], [9.309, 6.097, 7.195], [1.32, 4.409, 7.806], [4.24, 5.319, 12.074], [7.133, 10.352, 22.43], [3.631, 0.667, 18.947], [1.879, 2.616, 24.195], [5.383, 3.988, 22.72], [9.109, 10.631, 16.682], [5.144, 10.479, 16.866], [3.635, 6.571, 23.823], [8.764, 8.992, 20.506], [1.883, 3.986, 22.722], [1.896, 10.164, 19.055], [8.882, 9.238, 22.723], [5.396, 3.771, 20.585], [5.385, 5.426, 24.246], [7.076, 2.358, 20.122], [0.128, 7.551, 20.091], [7.131, 7.826, 22.238], [0.135, 6.573, 23.823], [0.13, 7.825, 22.238], [8.882, 7.867, 24.196], [5.432, 8.917, 20.51], [1.559, 4.815, 18.595], [5.384, 0.176, 24.246], [0.166, 2.355, 20.167], [3.477, 6.557, 15.664], [1.783, 1.147, 20.466], [8.934, 1.224, 20.215], [1.88, 7.866, 24.198], [9.687, 0.654, 14.204], [1.882, 9.237, 22.724], [7.134, 6.572, 23.822], [3.627, 7.825, 22.239], [2.087, 2.796, 17.895], [0.133, 1.323, 23.82], [0.133, 10.35, 22.432], [8.923, 10.337, 18.729], [3.487, 5.636, 17.948], [1.945, 6.394, 20.017], [8.835, 6.438, 20.504], [0.129, 2.574, 22.236], [1.929, 0.211, 16.914], [0.228, 2.209, 16.018], [8.855, 4.983, 19.08], [7.136, 7.592, 20.2], [8.883, 0.176, 24.246], [3.626, 2.574, 22.237], [5.467, 4.832, 18.456], [0.134, 5.102, 22.433], [1.883, 0.175, 24.247], [0.236, 1.073, 18.466], [5.38, 2.617, 24.192], [8.864, 3.727, 20.668], [3.623, 7.499, 20.107], [1.886, 5.424, 24.248], [3.633, 1.323, 23.821], [8.88, 2.617, 24.192], [3.633, 5.101, 22.433], [5.38, 7.867, 24.194], [8.883, 3.988, 22.72], [7.276, 3.753, 18.618], [7.134, 1.324, 23.819], [3.632, 10.35, 22.433], [-0.029, 6.169, 18.542], [5.446, 1.185, 20.446], [5.382, 9.238, 22.722], [3.703, 2.338, 20.055], [7.128, 2.577, 22.236], [5.333, 6.428, 19.914], [5.402, 10.284, 18.868], [8.884, 5.426, 24.246], [0.108, 9.004, 18.703], [7.134, 5.103, 22.43], [3.437, 8.7, 18.516], [5.228, 8.414, 14.324], [9.634, 8.744, 14.65], [2.96, 5.803, 16.633], [1.762, 5.124, 16.472], [3.603, 9.015, 15.968], [1.884, 8.858, 20.63], [7.377, 6.348, 18.372], [3.296, 0.042, 13.54], [1.932, 3.743, 20.422], [1.923, 3.882, 14.322], [5.607, 7.471, 16.872], [3.42, 2.267, 14.931], [5.592, 1.503, 13.697], [0.401, 3.252, 12.672], [7.088, 0.946, 18.537], [6.188, 9.125, 13.692], [7.274, 9.693, 14.243], [7.844, 0.899, 12.835], [5.821, 2.154, 16.26], [5.792, 6.156, 14.857]]}, "run_times": ["melt and quench of 2 cells with the learned potential PET-MAD, 64 runs (164 atoms): 2,073 to 5,187 s each on 4 vCPUs (AMD EPYC, Intel Xeon).", "r²SCAN relaxation, 127 runs (164 atoms): 141 to 1,256 s each on 16 vCPUs (AMD EPYC, Intel Xeon).", "HSE06 single point, 4 runs (164 atoms): 614 to 1,033 s each on 16 vCPUs (Intel Xeon)."]}